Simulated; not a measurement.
{"formula": "Au2CuGa", "space_group": "Amm2", "property": "orbital make-up of the electronic states", "method": {"name": "r²SCAN, with Löwdin's projections of the states", "program": "our DFT code", "known_error": "In our tests on 61 crystals, our DFT code and VASP agreed within 0.05 eV on a centre and 1 point on a share nine times in ten, but another choice of orbitals often changes a share by 10 to 60% of itself, and typically moves a centre by 0.1 eV, or by 0.3 for an early metal's d and 0.7 for a metal's p."}, "notes": ["Our DFT code projects the states on free atoms' orbitals, made orthogonal by Löwdin's method, and our own script averages over energy, so counts and shares are approximate.", "A shell's centre is the mean energy of the middle 80% of its filled states, over all its element's atoms, and its marks are the means around their 10% and 90% points. Its count includes its share of the bonds, so a formally empty shell has one too.", "Energies are from the Fermi level, and states are counted down to −12 eV, or −17 for Ga 4s and Ga 4p. A shell may have gaps between its marks, so its centre is a mean and needn't be a level. Weight in a distant band can pull a mark far out, and the centre too.", "Densities of states are of both spins, and are converged to about 5%, except beside narrow peaks and in dips. Those at the Fermi level are averaged over about 0.1 eV, so beside a steep edge they take in its tail.", "The rest of the states lies in shells that aren't named, such as most elements' outer s, or in no orbital, as between the atoms. Most metals' empty p shells aren't projected on, so their neighbours' counts and shares take in part of that weight.", "These states are calculated without spin–orbit coupling, which would split Au 5d."], "structure": {"cell": {"a": 3.093, "b": 6.796, "c": 5.89}, "sites": [["Au", "4d", 0, 0.2171, 0], ["Cu", "2b", 0.5, 0, 0.2921], ["Ga", "2b", 0.5, 0, 0.7181]], "relaxed_in": "r²SCAN", "starting_structure": "a calculated one from the Alexandria database"}, "values": {"filled_shells": {"Au 5d": {"electrons_per_atom": 9.7, "centre_eV": -5.12, "lower_mark_eV": -6.7, "upper_mark_eV": -3.0}, "Cu 3d": {"electrons_per_atom": 9.8, "centre_eV": -2.73, "lower_mark_eV": -4.4, "upper_mark_eV": -2.0}, "Ga 4s": {"electrons_per_atom": 1.3, "centre_eV": -7.02, "lower_mark_eV": -10.3, "upper_mark_eV": -1.2}, "Ga 4p": {"electrons_per_atom": 2.5, "centre_eV": -4.55, "lower_mark_eV": -8.3, "upper_mark_eV": -0.7}}, "states_at_the_fermi_level_per_eV_per_atom": 0.26, "mean_states_per_eV_per_atom_in_ranges_from_the_fermi_level": {"−1.5 to 0 eV": 0.32, "−0.3 to 0 eV": 0.28, "0 to 0.3 eV": 0.24, "0 to 1.5 eV": 0.25}, "shares_at_the_fermi_level_percent": {"Ga 4p": 31, "Au 5d": 15, "Cu 3d": 10, "Ga 4s": 10, "the rest": 35}, "states_at_the_fermi_level_per_eV_per_atom_of_its_element": {"Au 5d": 0.078, "Cu 3d": 0.1, "Ga 4s": 0.098, "Ga 4p": 0.31}}, "ground_state": {"method": "r²SCAN", "program": "our DFT code", "energy_above_hull_meV_per_atom": 46, "magnetic_order": "none"}, "notes_on_the_results": {"notes": ["Within 1.5 eV of the Fermi level the density of states, per eV and atom and averaged over about 0.1 eV, is highest (0.42) at the lower end of that range. Within 1.5 eV of the Fermi level it is lowest (0.21) at +0.55 eV."]}, "run_times": {"this_property": ["Our DFT code, r²SCAN single point with density of states (4 atoms, 704 k-points, 4,725-point k-mesh for the density of states): 61 s on 4 vCPUs (AMD EPYC)."]}}